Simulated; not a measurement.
{"subject": "A step of wet etching: the Hf–O bond of Hf(OH)F₂–OHf(OH)₃, attacked in water by HF, with 3 further water molecules", "context": "The cluster is a free molecule that stands for one site of HfO₂, with no lattice to hold it. A metal starts with at most four neighbours here, fewer than it has in many solids, and so may react far more easily than its film. Its levels include its uptake of water, which is taken to be fast, so they aren't like for like with a nonmetal's. It can take up only the case's own few waters, which it shares with any second metal, so it may still have too few. The etchant is met in dilute HF. Clusters and etchants are crossed systematically, so this needn't be a workable etch, and one step's rate isn't a film's etch rate.", "cluster_smiles": "[OH][Hf]([OH])([OH])[O:2][Hf:1]([OH])([F])[F]", "etchant_smiles": "[FH:3]", "numbered_atoms": "1 is the centre, 2 leaves it, and 3 or an atom like it attacks. Protons on N, O, S and halogens are free to move, so the names are of the starting forms.", "total_charge": 0, "method": {"search": "A learned potential (OrbMol-v2), with a correction for the solvent that we fitted to DFT, searched at random for the complexes, intermediates and saddles, with protons passing directly or by way of the other molecules. It kept only paths on which the named etchant breaks the named bond, though a water may bind the centre too, and which leave the cluster's other bonds whole. So an attack by another of the molecules, on another bond or on a capping group may be faster. It also left out structures with a further bridge to a metal, which can be much lower. Most of that search ran on a quicker network that we taught to copy the potential, which then refined the lowest. A second search tried more of the waters on each metal, and other ways of sharing them and their protons, at the minima and saddles of the likelier paths, and a third did so again at those that then seemed to decide the barrier. DFT converged those that seemed clearly lower, and ωB97M-V chose among them. B3LYP-D4 binds each of a metal's ligands about 10 kJ/mol more weakly than ωB97M-V. That, and its liking for H₃O⁺, were then allowed for in choosing those forms, the paths and the side wells. All structures are closed shells, so no path by way of radicals, or of the solid's own electrons and holes, was searched.", "structures_and_vibrations": "B3LYP-D4 in PySCF, in a C-PCM continuum of water with SMD's radii (but at least 2 Å for metals), then converged the lowest candidates, followed each saddle downhill to both its ends by relaxations in short steps, and gave the vibrations, by differences of its forces. Its basis is def2-SVP on H to F, and def2-TZVP on heavier atoms without the main groups' f functions, with diffuse functions on N, chalcogens and halogens. Every structure, vibration and energy here is from DFT or beyond. ", "energies": "Final energies are single points by PySCF, in the def2-TZVPD basis with density fitting, in SMD's continuum of water at 25 °C, with SMD18's radii for Br and I and at least 2 Å for each metal. Elements past Kr have def2's scalar-relativistic core potentials, and there is no other relativity, no spin–orbit coupling and no counterpoise correction. The second continuum is C-PCM, with 1.2 times the van der Waals radii (1.32 Å for H, and at least 2.4 Å for metals) and no surface tensions. The values in a vacuum are on the same structures. There most ions with two or more negative charges don't bind their last electrons, which only the basis holds in. CCSD(T) is a composite estimate of its basis limit in a vacuum, with ωB97M-V's solvation energy added: Hartree–Fock in quadruple zeta, MP2's correlation extrapolated from triple and quadruple zeta (both by PySCF), and Psi4's DLPNO-CCSD(T) less its local MP2 in triple zeta, with its normal cut-offs, but for a tight one on pairs and looser ones on triples. The bases are jun-cc-pV(n+d)Z for H, B to F and Al to Cl, cc-pwCVnZ for the d block, and aug-cc-pwCVnZ less its highest diffuse shell for the heavier p block, with core potentials from Cu on. The d block's outer cores and the heavier p block's d shells are correlated, and other cores are frozen. On 14 small reactions of ours, the local approximation was 0.014 eV (0.6% of their mean size) from canonical CCSD(T) on average, and at most 0.04 eV (3%), and bound every complex a little too weakly.", "charges_and_bond_orders": "Charges, Wiberg's bond orders (both in intrinsic atomic orbitals) and frontier levels are ωB97M-V's in SMD. Atoms are numbered by their lines in that point's own structure, and angles are in degrees.", "free_energies": "A free energy adds to each method's energy the zero-point and thermal terms of a rigid rotor and harmonic oscillator, with Grimme's free-rotor entropy for soft modes, at 1 mol/L. Each state is the lowest arrangement that was found for it, with no symmetry number or entropy of conformers, so values are for one bond. Changes of conformer and of hydrogen bonds, the moves of protons away from an intermediate's centre or within the reactants' and products' complexes, and a metal's uptake of water are all taken to be fast.", "barriers_and_rates": "The barrier is the largest rise in free energy along the path, from the separate reactants, their complex, or any intermediate that is reached before that rise's top. B3LYP-D4, with estimated thermal terms, judges which minima off the path are so reached. But where such a minimum seemed deep enough to raise the barrier, and its way in lay within about 30 kJ/mol of that top, ωB97M-V at 25 °C settles it for all methods. Every method's barrier is along the path that is lowest by ωB97M-V, which needn't be its own lowest. Rates are Eyring's, with no tunnelling or recrossing. The continuum is that of pure water at 25 °C at every temperature, which is a rough stand-in for a hot or concentrated bath, and its own entropy is counted in the energy. Bringing molecules together costs a gas's entropy here, so a barrier from the separate reactants probably grows too fast with temperature, by roughly 15 kJ/mol in 100 K, and these rates give no reliable activation energy."}, "known_errors": "These calculations missed their check against measurements, in every method. On 31 measured rates of molecules in water, ωB97M-V's barriers are 13 kJ/mol (17%) off on average, which is over a hundredfold in rate. It orders 49 of 53 clearly different pairs of molecules' rates rightly, but its differences are about as far off as the measured ones are large. Against 19 etch rates of Si, Ge and their compounds, each taken as one site's barrier, it's 27 kJ/mol (30%) off, and orders only 16 of 21 clear pairs rightly, so it doesn't predict selectivities. Its 22 activation energies are 30 kJ/mol (51%) too low on average. No molecule tested an oxidation, fluoride's attack on Si, or any bond of Si or Ge but Si–O, and nothing tested HfO₂, ZrO₂, a low-k film or any III–V compound but AlN. For metals, ωB97M-V's barriers are 15 kJ/mol (29%) too low on average for eight exchanges on dissolved Al and Ga. Against nine etch rates of metals' oxides they are 44 (54%) too low, and order only 8 of 14 clear pairs rightly. In our own tests, three new searches in place of the one, with an earlier and less thorough way of following them up, moved 102 barriers by 4 kJ/mol (6%) on average, 13 of them by over 10, and by at most 26. Converging and vibrating the structures again in a triple-zeta basis on every atom moved 21 smaller cases' barriers by 1.2 kJ/mol (1.4%) on average, and by at most 4. The forces leave out the grid's response. Adding it, on a finer grid, moved 34 structures' free energies by 0.3 kJ/mol on average (0.4% of a typical barrier), and by at most 3.", "separate_reactants": {"about": "The zero of every level is the cluster alone at 1 mol/L, and the etchant together with its waters at 1 mol/L, each in the continuum. Its metal has taken up no more water there, so the other levels include any that it then binds.", "cluster": {"centre": "Hf6", "centre's_charge": 1.98, "centre's_neighbours": [{"atoms": "Hf6–O5", "group": "O(Hf), which leaves", "length_ang": 1.943, "bond_order": 0.97, "charge": -0.85, "hydrogen_bonds_accepted": 0}, {"atoms": "Hf6–O7", "group": "OH", "length_ang": 1.971, "bond_order": 0.9, "charge": -0.88, "hydrogen_bonds_accepted": 0, "angle_from_the_leaving_atom": 102}, {"atoms": "Hf6–F8", "group": "F", "length_ang": 1.971, "bond_order": 0.71, "charge": -0.57, "hydrogen_bonds_accepted": 0, "angle_from_the_leaving_atom": 109}, {"atoms": "Hf6–F9", "group": "F", "length_ang": 1.972, "bond_order": 0.71, "charge": -0.57, "hydrogen_bonds_accepted": 0, "angle_from_the_leaving_atom": 110}], "highest_filled_eV": -11.119, "lowest_empty_eV": 0.502, "imaginary_modes_counted_as_real_per_cm": ["1i"]}, "etchant_with_its_waters": {"molecules": "HF + 3 H₂O", "highest_filled_eV": -11.694}}, "mechanism": "binding first: the metal takes a new group, beside its waters or in place of one, and the bond breaks afterwards", "lowest_path_found": [{"point": "the reactants' complex", "molecules": "Hf₂H₁₀O₈F₂ + HF", "free_energy_at_25_C_kJ_per_mol": {"ωB97M-V": -102.9, "PBE0-D3(BJ)": -80.4, "r²SCAN-D4": -97.1, "LC-ωPBE-D3(BJ)": -102.1, "ωB97M-V in C-PCM": -150.9}, "energy_without_thermal_terms_by_ωB97M-V_kJ_per_mol": -165.4, "centre": "Hf6", "centre's_charge": 1.82, "centre's_neighbours": [{"atoms": "Hf6–O5", "group": "OH(Hf), which leaves", "length_ang": 2.158, "bond_order": 0.48, "charge": -0.82, "hydrogen_bonds_accepted": 0}, {"atoms": "Hf6–O7", "group": "OH", "length_ang": 1.982, "bond_order": 0.91, "charge": -0.84, "hydrogen_bonds_accepted": 0, "angle_from_the_leaving_atom": 163}, {"atoms": "Hf6–F8", "group": "F", "length_ang": 1.989, "bond_order": 0.68, "charge": -0.58, "hydrogen_bonds_accepted": 0, "angle_from_the_leaving_atom": 92}, {"atoms": "Hf6–F9", "group": "F", "length_ang": 1.989, "bond_order": 0.69, "charge": -0.58, "hydrogen_bonds_accepted": 0, "angle_from_the_leaving_atom": 94}, {"atoms": "Hf6–O11", "group": "OH₂", "length_ang": 2.238, "bond_order": 0.38, "charge": -0.72, "hydrogen_bonds_accepted": 0, "angle_from_the_leaving_atom": 81}, {"atoms": "Hf6–O13", "group": "OH₂", "length_ang": 2.237, "bond_order": 0.38, "charge": -0.72, "hydrogen_bonds_accepted": 0, "angle_from_the_leaving_atom": 81}]}, {"point": "saddle 1", "what": "Between the two ends of its descents, Hf6–F10 forms and H19 moves from F10 to O13.", "unstable_mode_per_cm": "54i", "that_mode_mostly_changes": ["Hf6–F10"], "free_energy_at_25_C_kJ_per_mol": {"ωB97M-V": -85.7, "PBE0-D3(BJ)": -60.1, "r²SCAN-D4": -76.6, "LC-ωPBE-D3(BJ)": -83.5, "ωB97M-V in C-PCM": -123.1}, "energy_without_thermal_terms_by_ωB97M-V_kJ_per_mol": -142.3, "centre": "Hf6", "centre's_charge": 1.88, "centre's_neighbours": [{"atoms": "Hf6–O5", "group": "OH(Hf), which leaves", "length_ang": 2.164, "bond_order": 0.47, "charge": -0.82, "hydrogen_bonds_accepted": 0}, {"atoms": "Hf6–O7", "group": "OH", "length_ang": 2.05, "bond_order": 0.69, "charge": -0.85, "hydrogen_bonds_accepted": 1, "angle_from_the_leaving_atom": 84}, {"atoms": "Hf6–F8", "group": "F", "length_ang": 1.993, "bond_order": 0.66, "charge": -0.59, "hydrogen_bonds_accepted": 0, "angle_from_the_leaving_atom": 88}, {"atoms": "Hf6–F9", "group": "F", "length_ang": 2.003, "bond_order": 0.66, "charge": -0.59, "hydrogen_bonds_accepted": 0, "angle_from_the_leaving_atom": 166}, {"atoms": "Hf6–F10", "group": "FH", "length_ang": 3.358, "bond_order": 0.04, "charge": -0.59, "hydrogen_bonds_accepted": 0, "angle_from_the_leaving_atom": 88}, {"atoms": "Hf6–O11", "group": "OH", "length_ang": 1.975, "bond_order": 0.91, "charge": -0.85, "hydrogen_bonds_accepted": 0, "angle_from_the_leaving_atom": 95}], "other_changing_bonds": [{"atoms": "F10–H19", "length_ang": 1.025, "bond_order": 0.53}, {"atoms": "O13–H19", "length_ang": 1.382, "bond_order": 0.28}]}, {"point": "intermediate 1", "what": "an intermediate with the bond whole, and a new group other than water on the metal", "molecules": "Hf₂H₁₁O₈F₃", "free_energy_at_25_C_kJ_per_mol": {"ωB97M-V": -173.8, "PBE0-D3(BJ)": -139.0, "r²SCAN-D4": -160.1, "LC-ωPBE-D3(BJ)": -169.5, "ωB97M-V in C-PCM": -225.5}, "energy_without_thermal_terms_by_ωB97M-V_kJ_per_mol": -238.5, "centre": "Hf6", "centre's_charge": 1.85, "centre's_neighbours": [{"atoms": "Hf6–O5", "group": "OH(Hf), which leaves", "length_ang": 2.165, "bond_order": 0.48, "charge": -0.82, "hydrogen_bonds_accepted": 0}, {"atoms": "Hf6–O7", "group": "OH", "length_ang": 2.076, "bond_order": 0.64, "charge": -0.86, "hydrogen_bonds_accepted": 1, "angle_from_the_leaving_atom": 86}, {"atoms": "Hf6–F8", "group": "F", "length_ang": 1.988, "bond_order": 0.69, "charge": -0.58, "hydrogen_bonds_accepted": 0, "angle_from_the_leaving_atom": 92}, {"atoms": "Hf6–F9", "group": "F", "length_ang": 2.0, "bond_order": 0.67, "charge": -0.59, "hydrogen_bonds_accepted": 0, "angle_from_the_leaving_atom": 172}, {"atoms": "Hf6–F10", "group": "F", "length_ang": 2.017, "bond_order": 0.63, "charge": -0.61, "hydrogen_bonds_accepted": 0, "angle_from_the_leaving_atom": 90}, {"atoms": "Hf6–O11", "group": "OH₂", "length_ang": 2.256, "bond_order": 0.36, "charge": -0.73, "hydrogen_bonds_accepted": 0, "angle_from_the_leaving_atom": 85}]}, {"point": "saddle 2", "what": "Between the two ends of its descents, Hf6–O5 breaks.", "unstable_mode_per_cm": "82i", "that_mode_mostly_changes": ["O5–Hf6"], "free_energy_at_25_C_kJ_per_mol": {"ωB97M-V": -110.6, "PBE0-D3(BJ)": -81.3, "r²SCAN-D4": -101.5, "LC-ωPBE-D3(BJ)": -104.4, "ωB97M-V in C-PCM": -151.7}, "energy_without_thermal_terms_by_ωB97M-V_kJ_per_mol": -171.8, "centre": "Hf6", "centre's_charge": 1.89, "centre's_neighbours": [{"atoms": "Hf6–O5", "group": "OH(Hf), which leaves", "length_ang": 3.25, "bond_order": 0.05, "charge": -0.84, "hydrogen_bonds_accepted": 0}, {"atoms": "Hf6–O7", "group": "OH", "length_ang": 2.058, "bond_order": 0.66, "charge": -0.86, "hydrogen_bonds_accepted": 1, "angle_from_the_leaving_atom": 76}, {"atoms": "Hf6–F8", "group": "F", "length_ang": 2.047, "bond_order": 0.55, "charge": -0.58, "hydrogen_bonds_accepted": 1, "angle_from_the_leaving_atom": 83}, {"atoms": "Hf6–F9", "group": "F", "length_ang": 2.013, "bond_order": 0.61, "charge": -0.6, "hydrogen_bonds_accepted": 1, "angle_from_the_leaving_atom": 59}, {"atoms": "Hf6–F10", "group": "F", "length_ang": 1.996, "bond_order": 0.66, "charge": -0.6, "hydrogen_bonds_accepted": 0, "angle_from_the_leaving_atom": 83}, {"atoms": "Hf6–O11", "group": "OH", "length_ang": 1.982, "bond_order": 0.9, "charge": -0.85, "hydrogen_bonds_accepted": 0, "angle_from_the_leaving_atom": 171}]}, {"point": "the products' complex", "molecules": "HfH₅O₃F₃ + HfH₆O₅", "free_energy_at_25_C_kJ_per_mol": {"ωB97M-V": -125.5, "PBE0-D3(BJ)": -103.0, "r²SCAN-D4": -120.5, "LC-ωPBE-D3(BJ)": -125.5, "ωB97M-V in C-PCM": -174.5}, "energy_without_thermal_terms_by_ωB97M-V_kJ_per_mol": -191.5, "centre": "Hf6", "centre's_charge": 1.86, "centre's_neighbours": [{"atoms": "Hf6–O5", "group": "OH(Hf), which leaves", "length_ang": 4.269, "bond_order": 0, "charge": -0.84, "hydrogen_bonds_accepted": 1}, {"atoms": "Hf6–O7", "group": "OH", "length_ang": 2.069, "bond_order": 0.65, "charge": -0.86, "hydrogen_bonds_accepted": 1}, {"atoms": "Hf6–F8", "group": "F", "length_ang": 2.014, "bond_order": 0.63, "charge": -0.61, "hydrogen_bonds_accepted": 0}, {"atoms": "Hf6–F9", "group": "F", "length_ang": 1.986, "bond_order": 0.69, "charge": -0.58, "hydrogen_bonds_accepted": 0}, {"atoms": "Hf6–F10", "group": "F", "length_ang": 1.986, "bond_order": 0.69, "charge": -0.58, "hydrogen_bonds_accepted": 0}, {"atoms": "Hf6–O11", "group": "OH₂", "length_ang": 2.221, "bond_order": 0.4, "charge": -0.72, "hydrogen_bonds_accepted": 0}, {"atoms": "Hf6–O13", "group": "OH₂", "length_ang": 2.217, "bond_order": 0.4, "charge": -0.71, "hydrogen_bonds_accepted": 0}]}], "barrier": {"at_25_C_kJ_per_mol": {"ωB97M-V": 63.2, "PBE0-D3(BJ)": 57.7, "r²SCAN-D4": 58.7, "LC-ωPBE-D3(BJ)": 65.1, "ωB97M-V in C-PCM": 73.9}, "range_over_the_methods_kJ_per_mol": 16.2, "that_range_as_percent_of_ωB97M-V's_barrier": 26, "by_ωB97M-V_it_runs": "from intermediate 1 to saddle 2", "its_parts_by_ωB97M-V_kJ_per_mol": {"energy_in_a_vacuum": 58.9, "the_continuum": 7.8, "zero_point_energy": -3.0, "thermal_enthalpy": 0.1, "minus_T_times_entropy": -0.5}, "the_same_rise_by_the_structures'_B3LYP-D4_kJ_per_mol": 55.7}, "rates": [{"celsius": 25, "barrier_by_ωB97M-V_kJ_per_mol": 63.2, "log10_of_the_rate_per_second_with_1_mol_per_L_of_etchant": {"ωB97M-V": 1.7, "PBE0-D3(BJ)": 2.7, "r²SCAN-D4": 2.5, "LC-ωPBE-D3(BJ)": 1.4, "ωB97M-V in C-PCM": -0.1}}, {"celsius": 80, "barrier_by_ωB97M-V_kJ_per_mol": 63.2, "log10_of_the_rate_per_second_with_1_mol_per_L_of_etchant": {"ωB97M-V": 3.5, "PBE0-D3(BJ)": 4.3, "r²SCAN-D4": 4.2, "LC-ωPBE-D3(BJ)": 3.2, "ωB97M-V in C-PCM": 1.9}}], "other_minima": [{"point": "intermediate 2", "what": "an intermediate with the bond whole, and a new group other than water on the metal", "molecules": "Hf₂H₁₁O₈F₃", "free_energy_at_25_C_kJ_per_mol": {"ωB97M-V": -162.4, "PBE0-D3(BJ)": -129.4, "r²SCAN-D4": -152.5, "LC-ωPBE-D3(BJ)": -155.6, "ωB97M-V in C-PCM": -219.4}, "energy_without_thermal_terms_by_ωB97M-V_kJ_per_mol": -233.7, "centre": "Hf6", "centre's_charge": 1.81, "centre's_neighbours": [{"atoms": "Hf6–O5", "group": "O(Hf), which leaves", "length_ang": 1.994, "bond_order": 0.84, "charge": -0.86, "hydrogen_bonds_accepted": 0}, {"atoms": "Hf6–O7", "group": "OH₂", "length_ang": 2.254, "bond_order": 0.37, "charge": -0.72, "hydrogen_bonds_accepted": 0, "angle_from_the_leaving_atom": 84}, {"atoms": "Hf6–F8", "group": "F", "length_ang": 1.996, "bond_order": 0.67, "charge": -0.59, "hydrogen_bonds_accepted": 0, "angle_from_the_leaving_atom": 99}, {"atoms": "Hf6–F9", "group": "F", "length_ang": 1.996, "bond_order": 0.67, "charge": -0.59, "hydrogen_bonds_accepted": 0, "angle_from_the_leaving_atom": 99}, {"atoms": "Hf6–F10", "group": "F", "length_ang": 2.034, "bond_order": 0.58, "charge": -0.63, "hydrogen_bonds_accepted": 0, "angle_from_the_leaving_atom": 160}, {"atoms": "Hf6–O11", "group": "OH₂", "length_ang": 2.253, "bond_order": 0.37, "charge": -0.73, "hydrogen_bonds_accepted": 0, "angle_from_the_leaving_atom": 85}]}], "ways_into_side_wells": [{"from": "intermediate 1", "to": "intermediate 2", "point": "saddle 3", "what": "Between the two ends of its descents, H23 moves from O5 to O13.", "unstable_mode_per_cm": "1273i", "that_mode_mostly_changes": ["O13–H23", "O5–H23"], "free_energy_at_25_C_kJ_per_mol": {"ωB97M-V": -115.1, "PBE0-D3(BJ)": -88.5, "r²SCAN-D4": -111.9, "LC-ωPBE-D3(BJ)": -114.0, "ωB97M-V in C-PCM": -174.1}, "energy_without_thermal_terms_by_ωB97M-V_kJ_per_mol": -174.9, "centre": "Hf6", "centre's_charge": 1.84, "centre's_neighbours": [{"atoms": "Hf6–O5", "group": "OH(Hf), which leaves", "length_ang": 2.026, "bond_order": 0.73, "charge": -0.88, "hydrogen_bonds_accepted": 0}, {"atoms": "Hf6–O7", "group": "OH₂", "length_ang": 2.244, "bond_order": 0.37, "charge": -0.72, "hydrogen_bonds_accepted": 0, "angle_from_the_leaving_atom": 84}, {"atoms": "Hf6–F8", "group": "F", "length_ang": 1.99, "bond_order": 0.68, "charge": -0.58, "hydrogen_bonds_accepted": 0, "angle_from_the_leaving_atom": 98}, {"atoms": "Hf6–F9", "group": "F", "length_ang": 1.988, "bond_order": 0.69, "charge": -0.58, "hydrogen_bonds_accepted": 0, "angle_from_the_leaving_atom": 98}, {"atoms": "Hf6–F10", "group": "F", "length_ang": 2.018, "bond_order": 0.62, "charge": -0.61, "hydrogen_bonds_accepted": 0, "angle_from_the_leaving_atom": 161}, {"atoms": "Hf6–O11", "group": "OH₂", "length_ang": 2.252, "bond_order": 0.37, "charge": -0.72, "hydrogen_bonds_accepted": 0, "angle_from_the_leaving_atom": 84}], "other_changing_bonds": [{"atoms": "O5–H23", "length_ang": 1.201, "bond_order": 0.41}, {"atoms": "O13–H23", "length_ang": 1.239, "bond_order": 0.39}], "other_imaginary_modes_counted_as_real_per_cm": ["33i"]}], "net_reaction": {"about": "That bond's reaction with the neutral reagent, between separate molecules in the continuum with no explicit water, each at 1 mol/L but for water, which is pure. Against eight measured equilibria, ωB97M-V's net reactions are 28 kJ/mol (109%) too favourable for the four in which HF replaces a borate's OH, and 6 (47%) off on average for the rest. Against the NBS tables (Wagman et al., J. Phys. Chem. Ref. Data 11, Suppl. 2, 1982), ωB97M-V in SMD hydrates a lone HF 14 kJ/mol (43%) too weakly, and a water 4 kJ/mol (16%) too strongly, which by itself makes the side with HF too high.", "smiles": "F + [OH][Hf]([OH])([OH])[O][Hf]([OH])([F])[F] >> [OH][Hf]([F])([F])[F] + [OH][Hf]([OH])([OH])[OH]", "free_energy_at_25_C_kJ_per_mol": {"ωB97M-V": -42.6, "PBE0-D3(BJ)": -39.4, "r²SCAN-D4": -42.6, "LC-ωPBE-D3(BJ)": -45.9, "CCSD(T)": -34.7, "ωB97M-V in C-PCM": -39.4}, "energy_without_thermal_terms_by_ωB97M-V_kJ_per_mol": -19.2}, "other_saddles_or_held_points": {"about": "These are the structures' own B3LYP-D4 energies, with no thermal terms, above the reactants' complex. None is on the paths above.", "list": [{"between": ["the products' complex", "an intermediate with the bond whole, and a new group other than water on the metal"], "is_a_saddle": true, "energy_kJ_per_mol": 3.8, "changing_bonds_ang": ["O–Hf 3.06"]}, {"between": ["intermediate 1", "an intermediate with the bond whole, and a new group other than water on the metal"], "is_a_saddle": true, "energy_kJ_per_mol": 24.2, "changing_bonds_ang": ["O–H 1.58", "O–H 1.29", "O–H 1.15", "O–H 1.02"]}, {"between": ["the reactants' complex", "intermediate 2"], "is_a_saddle": true, "energy_kJ_per_mol": 34.6, "changing_bonds_ang": ["Hf–F 3.02"]}]}, "starts_in_the_search": 10693, "series": ["M(OH)F₂–OM(OH)₃, in which what changes is the element M", "Hf(OH)F₂–OHf(OH)₃ with each etchant"], "structures_ang": {"the separate cluster": ["O 1.683 0.067 -0.685", "Hf -0.242 -0.059 -1.223", "O -0.786 1.502 -2.319", "O -0.652 -1.761 -2.159", "O -1.192 -0.038 0.526", "Hf -0.588 0.004 2.372", "O 1.368 0.144 2.162", "F -1.040 -1.706 3.243", "F -1.284 1.608 3.284", "H 2.404 -0.442 -1.083", "H -0.493 2.421 -2.253", "H -0.869 -1.860 -3.098", "H 1.692 0.121 1.233"], "the reactants' complex": ["O 2.699 -0.865 -2.332", "Hf 1.165 -0.197 -1.318", "O 2.186 0.526 0.291", "O 0.267 -1.984 -0.942", "O -0.598 0.701 -0.382", "Hf -1.601 0.529 1.521", "O -2.136 -0.062 3.335", "F -3.386 0.492 0.644", "F -1.674 2.495 1.811", "F -1.439 2.285 -2.582", "O 0.515 0.564 2.249", "O 0.530 1.029 -2.890", "O -1.315 -1.642 1.059", "H 3.413 -1.110 -2.926", "H 3.116 0.299 0.437", "H 0.725 -2.824 -1.090", "H -2.004 -0.739 4.009", "H -1.074 1.323 -0.968", "H 0.772 -0.013 2.984", "H 1.258 0.542 1.555", "H 0.997 1.070 -3.736", "H -0.542 1.750 -2.806", "H -1.183 -2.275 1.781", "H -0.693 -1.892 0.295"], "saddle 1": ["O -0.910 -2.379 1.354", "Hf -0.650 -0.095 1.461", "O 1.513 -0.530 0.991", "O -0.332 -0.447 3.394", "O -0.766 -0.429 -0.677", "Hf 0.192 0.503 -2.380", "O 1.922 -0.174 -1.515", "F -1.044 2.047 -2.138", "F 1.293 1.621 -3.624", "F 1.493 2.775 -0.278", "O -0.588 -0.735 -3.707", "O -2.619 0.255 1.571", "O -0.064 1.887 1.329", "H -0.568 -2.917 2.087", "H 2.192 -0.114 1.545", "H -0.125 -1.206 3.954", "H -3.188 0.509 0.831", "H -0.677 -2.848 0.535", "H 0.834 2.396 0.410", "H 1.780 -0.392 0.017", "H -1.543 -0.947 -0.941", "H 2.775 0.222 -1.747", "H -0.722 2.569 1.528", "H -0.198 -1.571 -3.999"], "intermediate 1": ["O -1.544 -2.890 0.613", "Hf -1.190 -1.018 -0.019", "O -1.138 -0.108 1.810", "O -3.041 -0.533 -0.588", "O -0.217 0.789 -0.787", "Hf 1.391 2.096 -0.162", "O 2.442 0.356 0.259", "F 2.055 2.304 -2.025", "F 2.813 3.224 0.678", "F 0.171 3.694 -0.325", "O 0.492 1.868 1.894", "O -0.987 -1.763 -2.207", "O 0.957 -1.677 -0.073", "H -0.923 -3.577 0.889", "H -1.283 -0.599 2.632", "H -3.570 -0.799 -1.351", "H -0.087 -1.893 -2.550", "H 0.061 2.643 2.287", "H 1.211 -2.429 0.482", "H 3.102 0.282 0.962", "H -0.699 1.131 -1.557", "H -1.471 -1.278 -2.895", "H 1.633 -0.916 0.087", "H -0.177 1.096 1.948"], "saddle 2": ["O 0.659 -0.057 -1.769", "Hf 1.591 0.753 0.166", "O 2.308 1.904 1.635", "O 3.325 0.053 -0.515", "O 0.898 -0.797 1.219", "Hf -2.085 -1.893 0.541", "O -2.390 0.097 0.967", "F -1.635 -1.236 -1.344", "F -0.477 -3.091 0.364", "F -2.113 -2.316 2.492", "O -3.765 -2.804 0.014", "O -0.460 1.627 0.267", "O 1.768 2.595 -1.254", "H 1.221 -0.651 -2.293", "H 1.831 2.460 2.265", "H 3.607 -0.452 -1.288", "H -1.257 1.041 0.538", "H -0.220 -0.509 -1.670", "H 1.675 2.437 -2.209", "H -2.694 0.347 1.851", "H 0.811 -1.719 0.928", "H -0.768 2.270 -0.389", "H 2.558 3.151 -1.149", "H -4.388 -3.211 0.633"], "the products' complex": ["O 1.284 1.860 -2.827", "Hf 0.803 0.158 -1.991", "O 0.209 -1.753 -0.952", "O -1.182 0.578 -1.696", "O 2.014 0.369 -0.346", "Hf -1.151 -0.059 2.487", "O -1.358 -1.549 1.068", "F -0.973 1.701 3.450", "F -3.078 -0.174 2.953", "F -0.543 -1.144 4.036", "O 1.008 -0.033 1.965", "O 1.415 -1.108 -3.427", "O -1.421 1.317 0.770", "H 1.552 2.709 -3.188", "H -0.404 -1.696 -0.132", "H -1.847 -0.106 -1.863", "H -2.218 -1.913 0.814", "H 2.622 1.123 -0.323", "H 1.658 -0.526 2.488", "H 1.415 0.135 1.036", "H 1.931 -0.783 -4.179", "H 0.887 -2.419 -0.764", "H -1.361 1.040 -0.209", "H -1.263 2.271 0.829"], "intermediate 2": ["O -1.718 0.146 1.177", "Hf -0.537 0.951 -0.312", "O -1.954 1.681 -1.553", "O 1.176 0.993 0.865", "O -0.133 -0.803 -1.141", "Hf 0.513 -2.594 -0.550", "O -0.995 -2.334 1.105", "F 1.954 -2.861 -1.906", "F -0.790 -3.746 -1.529", "F 1.136 -4.099 0.668", "O 1.982 -1.436 0.707", "O -0.750 3.096 0.635", "O 0.885 2.064 -1.783", "H -2.671 0.308 1.212", "H -2.139 2.587 -1.832", "H 1.793 1.724 0.996", "H -1.350 -1.387 1.227", "H 2.294 -1.793 1.553", "H 1.821 1.807 -1.780", "H -0.859 -2.724 1.981", "H -1.620 3.526 0.599", "H -0.415 3.239 1.535", "H 0.616 2.101 -2.715", "H 1.760 -0.446 0.840"], "saddle 3": ["O 2.206 -2.602 0.045", "Hf 0.908 -1.115 0.011", "O 2.153 0.481 0.181", "O 0.138 -0.957 1.914", "O -0.620 0.163 -0.813", "Hf -1.454 1.944 -0.329", "O -1.393 1.119 1.758", "F -3.368 1.419 -0.464", "F -1.410 2.760 -2.141", "F -1.824 3.669 0.651", "O 0.680 2.597 -0.025", "O -0.689 -2.785 -0.233", "O 0.796 -1.027 -2.230", "H 2.614 -3.387 -0.336", "H 3.108 0.479 0.330", "H -0.307 -1.706 2.337", "H -0.809 0.298 1.916", "H 0.902 3.296 0.608", "H 0.452 -1.804 -2.694", "H -1.314 1.700 2.529", "H -0.445 -3.570 -0.751", "H -1.567 -2.514 -0.550", "H -0.113 -0.305 -1.797", "H 1.356 1.847 0.084"]}, "run_times": ["search by a learned potential (OrbMol-v2) plus a model of solvation (24 atoms): 876 s on 32 vCPUs (AMD EPYC).", "convergence of saddles, with the descents to their ends, by B3LYP-D4 in C-PCM water, in PySCF, 8 runs (24 atoms): 777 to 1,671 s each on 8 vCPUs (AMD EPYC, Intel Xeon).", "relaxation of the lowest candidates by B3LYP-D4 in C-PCM water, in PySCF, 5 runs (13 to 24 atoms): 387 to 656 s each on 8 vCPUs (AMD EPYC, Intel Xeon).", "search by a learned potential (OrbMol-v2) plus a model of solvation, 5 runs (11 to 24 atoms): 125 to 1,597 s each on 16 vCPUs (AMD EPYC).", "vibrations by B3LYP-D4 in C-PCM water, in PySCF, 8 runs (13 to 24 atoms): 261 to 1,480 s each on 16 vCPUs (AMD EPYC, Intel Xeon).", "def2-TZVPD single points in PySCF, in four functionals in SMD water, and in ωB97M-V also in C-PCM and a vacuum, 9 runs (24 atoms): 570 to 1,310 s each on 8 vCPUs (AMD EPYC, Intel Xeon).", "relaxation of the lowest candidates by B3LYP-D4 in C-PCM water, in PySCF, 8 runs (2 to 11 atoms): 12 to 189 s each on 4 vCPUs (AMD EPYC, Intel Xeon).", "vibrations by B3LYP-D4 in C-PCM water, in PySCF, 5 runs (2 to 11 atoms): 7 to 174 s each on 4 vCPUs (AMD EPYC, Intel Xeon).", "def2-TZVPD single points in PySCF, in four functionals in SMD water, and in ωB97M-V also in C-PCM and a vacuum, 6 runs (2 to 13 atoms): 11 to 472 s each on 4 vCPUs (AMD EPYC, Intel Xeon).", "search by a learned potential (OrbMol-v2) plus a model of solvation, 3 runs (2 to 9 atoms): 11 to 290 s each on 4 vCPUs (AMD EPYC)."]}